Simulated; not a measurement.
{"material": "amorphous Y₀.₈Si₀.₂O₁.₃₇N₀.₁₅ on GaN", "family": "amorphous insulators on GaN and silicon carbide", "design": {"channel": "GaN", "host": "Y", "guest": "Si", "share": 0.2, "nitrogen": 0.1}, "what": "one periodic stack of amorphous Y₀.₈Si₀.₂O₁.₃₇N₀.₁₅ and GaN(0001), with two interfaces", "formula": "Ga120Y36H18N128O69Si9", "method": "Quenched from the melt with the learned potential PET-MAD, and partly relaxed in r²SCAN with the channel's inner planes held. The barriers use this stack's line-up, HSE06 edges for the channel, and dielectric-dependent PBE0 edges for the vibrating glass. The channel is two mirrored halves, whose backs are capped with hydrogen and face each other across a gap.", "check_against_measurements": {"summary": "Barriers for holes were compared with 18 photoemission values from three groups, mostly of simple oxides on GaN. A change of insulator within one group's values was 0.63 eV off, against 1.03 eV for predicting no change, but among the metal oxides alone it was hardly better than predicting no change. Barriers for electrons failed the same check (1.6 eV off, no better than no change), and oxynitrides, the interface's own dipole and the other properties are unchecked.", "properties": {"barrier for holes": {"bar": "missed, with an error in a change of 0.63 eV, where 0.5 was allowed and predicting no change gives 1.03", "least_change_taken_as_resolved": "0.65 eV"}}, "failed": {"barrier for electrons": "an error in a change of 1.63 eV, against a bar of 0.50 and 1.60 for predicting no change"}}, "known_limit": "Against 12 measured cases on GaN and SiC, ten of this method's conduction edges were within about 0.8 eV, as often high as low. MgO's was about 3 eV too low, and that of an oxide of Al and Ti 1.5 eV too high. So a change in the barrier for electrons between insulators was no better than predicting none.", "caveats": ["By our own rule, a cell is partly crystallised if its cations' strongest Bragg peak is over half a perfect crystal's. Glassy ones have 0.15 to 0.4 of it, and some lie between.", "The hybrid's gaps of these glasses can miss those of real films by about 2 eV either way. Silica's is 9.9 eV against a measured 8.9 (Afanas'ev and Stesmans, 2000), and MgO's barriers on GaN are 2.3 eV for holes and 0.1 for electrons, against a measured 1.2 and 2.8 (Supardan and colleagues, 2019)."], "quench_ps": 13.8, "partly_crystallised": false, "strongest_bragg_peak_of_the_cations": 0.362, "barriers_ev": {"electrons": 2.369, "holes": -0.279}, "r2scan_gap_at_one_k_point_ev": 0.922, "largest_force_left_ev_angstrom": 0.086, "structure_from_learned_potential": {"lattice_angstrom": [[9.567, 5.524, 0.0], [-9.567, 5.524, 0.0], [0.0, 0.0, 48.459]], "sites_fractional": [["Ga", 0.0015, 0.5014, 0.5815], ["Ga", 0.1758, 0.8331, 0.58], ["Ga", 0.9964, 0.9994, 0.577], ["Ga", 0.1685, 0.329, 0.5783], ["Ga", 0.3298, 0.6603, 0.5787], ["Ga", 0.3356, 0.1635, 0.5752], ["Ga", 0.4986, 0.4955, 0.5767], ["Ga", 0.6668, 0.8355, 0.576], ["Ga", 0.5049, 0.0066, 0.5781], ["Ga", 0.6687, 0.3377, 0.5797], ["Ga", 0.8345, 0.6675, 0.5803], ["Ga", 0.8317, 0.1656, 0.5858], ["N", 0.1656, 0.6638, 0.5658], ["N", 0.3357, 0.9983, 0.5644], ["N", 0.1658, 0.1635, 0.565], ["N", 0.3319, 0.4962, 0.5649], ["N", 0.4965, 0.832, 0.566], ["N", 0.502, 0.3326, 0.5641], ["N", 0.6661, 0.6652, 0.5659], ["N", 0.8328, 0.0059, 0.5655], ["N", 0.6754, 0.1722, 0.567], ["N", 0.8374, 0.5032, 0.5664], ["N", 0.0045, 0.8339, 0.567], ["N", 0.9988, 0.3293, 0.5691], ["Ga", 0.1659, 0.6659, 0.5257], ["Ga", 0.3333, 0.9989, 0.5247], ["Ga", 0.1662, 0.1665, 0.5247], ["Ga", 0.333, 0.4998, 0.5249], ["Ga", 0.4988, 0.8331, 0.5254], ["Ga", 0.5013, 0.3336, 0.5245], ["Ga", 0.6673, 0.6662, 0.5252], ["Ga", 0.8335, 0.0026, 0.5254], ["Ga", 0.6694, 0.168, 0.5263], ["Ga", 0.8342, 0.5005, 0.5261], ["Ga", 0.0008, 0.8328, 0.526], ["Ga", 0.9984, 0.332, 0.527], ["N", 0.0, 0.5, 0.5122], ["N", 0.1667, 0.8333, 0.5122], ["N", 0.0, 0.0, 0.5122], ["N", 0.1667, 0.3333, 0.5122], ["N", 0.3333, 0.6667, 0.5122], ["N", 0.3333, 0.1667, 0.5122], ["N", 0.5, 0.5, 0.5122], ["N", 0.6667, 0.8333, 0.5122], ["N", 0.5, 0.0, 0.5122], ["N", 0.6667, 0.3333, 0.5122], ["N", 0.8333, 0.6667, 0.5122], ["N", 0.8333, 0.1667, 0.5122], ["Ga", 0.0, 0.5, 0.4718], ["Ga", 0.1667, 0.8333, 0.4718], ["Ga", 0.0, 0.0, 0.4718], ["Ga", 0.1667, 0.3333, 0.4718], ["Ga", 0.3333, 0.6667, 0.4718], ["Ga", 0.3333, 0.1667, 0.4718], ["Ga", 0.5, 0.5, 0.4718], ["Ga", 0.6667, 0.8333, 0.4718], ["Ga", 0.5, 0.0, 0.4718], ["Ga", 0.6667, 0.3333, 0.4718], ["Ga", 0.8333, 0.6667, 0.4718], ["Ga", 0.8333, 0.1667, 0.4718], ["N", 0.1667, 0.6667, 0.4586], ["N", 0.3333, 1.0, 0.4586], ["N", 0.1667, 0.1667, 0.4586], ["N", 0.3333, 0.5, 0.4586], ["N", 0.5, 0.8333, 0.4586], ["N", 0.5, 0.3333, 0.4586], ["N", 0.6667, 0.6667, 0.4586], ["N", 0.8333, 1.0, 0.4586], ["N", 0.6667, 0.1667, 0.4586], ["N", 0.8333, 0.5, 0.4586], ["N", 0.0, 0.8333, 0.4586], ["N", 1.0, 0.3333, 0.4586], ["Ga", 0.1667, 0.6667, 0.4182], ["Ga", 0.3333, 1.0, 0.4182], ["Ga", 0.1667, 0.1667, 0.4182], ["Ga", 0.3333, 0.5, 0.4182], ["Ga", 0.5, 0.8333, 0.4182], ["Ga", 0.5, 0.3333, 0.4182], ["Ga", 0.6667, 0.6667, 0.4182], ["Ga", 0.8333, 1.0, 0.4182], ["Ga", 0.6667, 0.1667, 0.4182], ["Ga", 0.8333, 0.5, 0.4182], ["Ga", 0.0, 0.8333, 0.4182], ["Ga", 1.0, 0.3333, 0.4182], ["N", 0.0, 0.5, 0.405], ["N", 0.1667, 0.8333, 0.405], ["N", 0.0, 0.0, 0.405], ["N", 0.1667, 0.3333, 0.405], ["N", 0.3333, 0.6667, 0.405], ["N", 0.3333, 0.1667, 0.405], ["N", 0.5, 0.5, 0.405], ["N", 0.6667, 0.8333, 0.405], ["N", 0.5, 0.0, 0.405], ["N", 0.6667, 0.3333, 0.405], ["N", 0.8333, 0.6667, 0.405], ["N", 0.8333, 0.1667, 0.405], ["Ga", 0.0, 0.5, 0.3646], ["Ga", 0.1667, 0.8333, 0.3646], ["Ga", 0.0, 0.0, 0.3646], ["Ga", 0.1667, 0.3333, 0.3646], ["Ga", 0.3333, 0.6667, 0.3646], ["Ga", 0.3333, 0.1667, 0.3646], ["Ga", 0.5, 0.5, 0.3646], ["Ga", 0.6667, 0.8333, 0.3646], ["Ga", 0.5, 0.0, 0.3646], ["Ga", 0.6667, 0.3333, 0.3646], ["Ga", 0.8333, 0.6667, 0.3646], ["Ga", 0.8333, 0.1667, 0.3646], ["N", 0.1667, 0.6667, 0.3514], ["N", 0.3333, 1.0, 0.3514], ["N", 0.1667, 0.1667, 0.3514], ["N", 0.3333, 0.5, 0.3514], ["N", 0.5, 0.8333, 0.3514], ["N", 0.5, 0.3333, 0.3514], ["N", 0.6667, 0.6667, 0.3514], ["N", 0.8333, 1.0, 0.3514], ["N", 0.6667, 0.1667, 0.3514], ["N", 0.8333, 0.5, 0.3514], ["N", 0.0, 0.8333, 0.3514], ["N", 1.0, 0.3333, 0.3514], ["H", 0.3333, 1.0, 0.3304], ["H", 0.1667, 0.1667, 0.3304], ["H", 0.3333, 0.5, 0.3304], ["H", 0.5, 0.8333, 0.3304], ["H", 0.6667, 0.6667, 0.3304], ["H", 0.6667, 0.1667, 0.3304], ["H", 0.8333, 0.5, 0.3304], ["H", 0.0, 0.8333, 0.3304], ["H", 1.0, 0.3333, 0.3304], ["Ga", 0.9974, 0.5043, 0.9969], ["Ga", 0.1599, 0.8301, 0.0008], ["Ga", 0.9971, 0.9957, 0.9984], ["Ga", 0.1672, 0.3317, 0.0065], ["Ga", 0.3274, 0.666, 0.9999], ["Ga", 0.3429, 0.1712, 0.9975], ["Ga", 0.5003, 0.5027, 0.9971], ["Ga", 0.6637, 0.831, 0.998], ["Ga", 0.493, 0.9938, 0.0092], ["Ga", 0.6698, 0.3328, 0.999], ["Ga", 0.8302, 0.6638, 0.9988], ["Ga", 0.8293, 0.1651, 0.0059], ["N", 0.1623, 0.664, 0.0138], ["N", 0.3291, 0.9996, 0.0143], ["N", 0.1682, 0.1641, 0.0122], ["N", 0.3321, 0.5006, 0.0132], ["N", 0.4982, 0.8291, 0.0139], ["N", 0.5052, 0.3387, 0.0125], ["N", 0.6638, 0.6668, 0.0126], ["N", 0.8313, 0.999, 0.0127], ["N", 0.6622, 0.1622, 0.015], ["N", 0.8329, 0.4987, 0.0132], ["N", 0.9941, 0.8314, 0.0138], ["N", 0.998, 0.3339, 0.0119], ["Ga", 0.1659, 0.6663, 0.0534], ["Ga", 0.3301, 0.0001, 0.0547], ["Ga", 0.167, 0.1641, 0.0535], ["Ga", 0.336, 0.502, 0.0539], ["Ga", 0.5003, 0.8304, 0.0546], ["Ga", 0.5011, 0.3349, 0.0526], ["Ga", 0.6667, 0.666, 0.0527], ["Ga", 0.833, 0.9975, 0.0537], ["Ga", 0.6666, 0.1683, 0.0556], ["Ga", 0.8336, 0.5008, 0.053], ["Ga", 0.9983, 0.832, 0.0534], ["Ga", 0.0001, 0.3358, 0.0545], ["N", 0.0, 0.5, 0.0668], ["N", 0.1667, 0.8333, 0.0668], ["N", 0.0, 0.0, 0.0668], ["N", 0.1667, 0.3333, 0.0668], ["N", 0.3333, 0.6667, 0.0668], ["N", 0.3333, 0.1667, 0.0668], ["N", 0.5, 0.5, 0.0668], ["N", 0.6667, 0.8333, 0.0668], ["N", 0.5, 0.0, 0.0668], ["N", 0.6667, 0.3333, 0.0668], ["N", 0.8333, 0.6667, 0.0668], ["N", 0.8333, 0.1667, 0.0668], ["Ga", 0.0, 0.5, 0.1072], ["Ga", 0.1667, 0.8333, 0.1072], ["Ga", 0.0, 0.0, 0.1072], ["Ga", 0.1667, 0.3333, 0.1072], ["Ga", 0.3333, 0.6667, 0.1072], ["Ga", 0.3333, 0.1667, 0.1072], ["Ga", 0.5, 0.5, 0.1072], ["Ga", 0.6667, 0.8333, 0.1072], ["Ga", 0.5, 0.0, 0.1072], ["Ga", 0.6667, 0.3333, 0.1072], ["Ga", 0.8333, 0.6667, 0.1072], ["Ga", 0.8333, 0.1667, 0.1072], ["N", 0.1667, 0.6667, 0.1204], ["N", 0.3333, 1.0, 0.1204], ["N", 0.1667, 0.1667, 0.1204], ["N", 0.3333, 0.5, 0.1204], ["N", 0.5, 0.8333, 0.1204], ["N", 0.5, 0.3333, 0.1204], ["N", 0.6667, 0.6667, 0.1204], ["N", 0.8333, 1.0, 0.1204], ["N", 0.6667, 0.1667, 0.1204], ["N", 0.8333, 0.5, 0.1204], ["N", 0.0, 0.8333, 0.1204], ["N", 1.0, 0.3333, 0.1204], ["Ga", 0.1667, 0.6667, 0.1608], ["Ga", 0.3333, 1.0, 0.1608], ["Ga", 0.1667, 0.1667, 0.1608], ["Ga", 0.3333, 0.5, 0.1608], ["Ga", 0.5, 0.8333, 0.1608], ["Ga", 0.5, 0.3333, 0.1608], ["Ga", 0.6667, 0.6667, 0.1608], ["Ga", 0.8333, 1.0, 0.1608], ["Ga", 0.6667, 0.1667, 0.1608], ["Ga", 0.8333, 0.5, 0.1608], ["Ga", 0.0, 0.8333, 0.1608], ["Ga", 1.0, 0.3333, 0.1608], ["N", 0.0, 0.5, 0.174], ["N", 0.1667, 0.8333, 0.174], ["N", 0.0, 0.0, 0.174], ["N", 0.1667, 0.3333, 0.174], ["N", 0.3333, 0.6667, 0.174], ["N", 0.3333, 0.1667, 0.174], ["N", 0.5, 0.5, 0.174], ["N", 0.6667, 0.8333, 0.174], ["N", 0.5, 0.0, 0.174], ["N", 0.6667, 0.3333, 0.174], ["N", 0.8333, 0.6667, 0.174], ["N", 0.8333, 0.1667, 0.174], ["Ga", 0.0, 0.5, 0.2144], ["Ga", 0.1667, 0.8333, 0.2144], ["Ga", 0.0, 0.0, 0.2144], ["Ga", 0.1667, 0.3333, 0.2144], ["Ga", 0.3333, 0.6667, 0.2144], ["Ga", 0.3333, 0.1667, 0.2144], ["Ga", 0.5, 0.5, 0.2144], ["Ga", 0.6667, 0.8333, 0.2144], ["Ga", 0.5, 0.0, 0.2144], ["Ga", 0.6667, 0.3333, 0.2144], ["Ga", 0.8333, 0.6667, 0.2144], ["Ga", 0.8333, 0.1667, 0.2144], ["N", 0.1667, 0.6667, 0.2276], ["N", 0.3333, 1.0, 0.2276], ["N", 0.1667, 0.1667, 0.2276], ["N", 0.3333, 0.5, 0.2276], ["N", 0.5, 0.8333, 0.2276], ["N", 0.5, 0.3333, 0.2276], ["N", 0.6667, 0.6667, 0.2276], ["N", 0.8333, 1.0, 0.2276], ["N", 0.6667, 0.1667, 0.2276], ["N", 0.8333, 0.5, 0.2276], ["N", 0.0, 0.8333, 0.2276], ["N", 1.0, 0.3333, 0.2276], ["H", 0.3333, 1.0, 0.2486], ["H", 0.1667, 0.1667, 0.2486], ["H", 0.3333, 0.5, 0.2486], ["H", 0.5, 0.8333, 0.2486], ["H", 0.6667, 0.6667, 0.2486], ["H", 0.6667, 0.1667, 0.2486], ["H", 0.8333, 0.5, 0.2486], ["H", 0.0, 0.8333, 0.2486], ["H", 1.0, 0.3333, 0.2486], ["Y", 0.0488, 0.87, 0.6386], ["N", 0.4656, 0.9858, 0.6742], ["O", 0.8555, 0.5739, 0.8363], ["O", 0.2451, 0.4457, 0.6866], ["Y", 0.5207, 0.1861, 0.6445], ["O", 0.4244, 0.697, 0.7143], ["O", 0.4473, 0.4695, 0.7225], ["O", 0.7604, 0.6216, 0.9041], ["O", 0.4001, 0.914, 0.7894], ["O", 0.5394, 0.9295, 0.8534], ["Y", 0.2604, 0.5176, 0.8717], ["Si", 0.3449, 0.3169, 0.6267], ["N", 0.5597, 0.7543, 0.7742], ["N", 0.4624, 0.1921, 0.8137], ["Y", 0.1142, 0.0854, 0.8749], ["O", 0.1391, 0.1171, 0.812], ["Si", 0.4392, 0.043, 0.7037], ["N", 0.828, 0.1288, 0.6283], ["Y", 0.4012, 0.8403, 0.6383], ["O", 0.6522, 0.8043, 0.904], ["O", 0.9668, 0.9919, 0.6153], ["O", 0.8521, 0.9463, 0.7792], ["O", 0.4226, 0.5146, 0.9016], ["Si", 0.879, 0.3221, 0.7719], ["O", 0.7312, 0.2819, 0.6624], ["Y", 0.5279, 0.1357, 0.9396], ["O", 0.1721, 0.7714, 0.7453], ["O", 0.6627, 0.3561, 0.6167], ["O", 0.1875, 0.9437, 0.8596], ["O", 0.7092, 0.2948, 0.9645], ["Y", 0.6235, 0.6578, 0.6421], ["O", 0.3697, 0.2935, 0.6584], ["Y", 0.9021, 0.8127, 0.6971], ["O", 0.0886, 0.0018, 0.6752], ["Y", 0.6867, 0.3842, 0.8098], ["Y", 0.2453, 0.1775, 0.695], ["O", 0.9877, 0.9857, 0.9613], ["O", 0.8331, 0.605, 0.7188], ["O", 0.2528, 0.7561, 0.8398], ["Y", 0.3606, 0.7525, 0.7542], ["O", 0.8075, 0.879, 0.6592], ["O", 0.1047, 0.1826, 0.7264], ["O", 0.2897, 0.3758, 0.7823], ["Y", 0.8119, 0.4879, 0.9329], ["O", 0.0017, 0.9053, 0.9056], ["O", 0.3168, 0.6378, 0.6165], ["Y", 0.3571, 0.3141, 0.8206], ["O", 0.4736, 0.5114, 0.9601], ["O", 0.6059, 0.3733, 0.7626], ["O", 0.6711, 0.5365, 0.6704], ["Y", 0.1644, 0.4686, 0.6424], ["O", 0.4968, 0.9954, 0.7307], ["Si", 0.8236, 0.9706, 0.6309], ["O", 0.6568, 0.8342, 0.9608], ["O", 0.8677, 0.3116, 0.7394], ["Y", 0.176, 0.0097, 0.9378], ["O", 0.3272, 0.6827, 0.963], ["Y", 0.9408, 0.6556, 0.7559], ["Y", 0.6271, 0.436, 0.7104], ["Y", 0.0177, 0.3069, 0.7114], ["O", 0.758, 0.6896, 0.7672], ["O", 0.0289, 0.8917, 0.7381], ["O", 0.0361, 0.7813, 0.7987], ["O", 0.8109, 0.6454, 0.9614], ["Y", 0.4734, 0.6838, 0.933], ["O", 0.7429, 0.8521, 0.7269], ["Y", 0.351, 0.8841, 0.8766], ["O", 0.3425, 0.9578, 0.9185], ["O", 0.9822, 0.3449, 0.6677], ["O", 0.4717, 0.4694, 0.6157], ["O", 0.3436, 0.1814, 0.6132], ["Y", 0.5143, 0.1256, 0.772], ["O", 0.593, 0.3154, 0.9158], ["Y", 0.818, 0.8125, 0.9346], ["O", 0.2706, 0.9884, 0.7116], ["Y", 0.07, 0.5994, 0.8185], ["O", 0.9743, 0.7088, 0.668], ["O", 0.9093, 0.4759, 0.7834], ["O", 0.4845, 0.2097, 0.7015], ["Y", 0.4214, 0.3515, 0.9276], ["O", 0.5156, 0.7532, 0.6612], ["Si", 0.7237, 0.8232, 0.7605], ["O", 0.2607, 0.0415, 0.7643], ["Si", 0.1992, 0.4537, 0.7733], ["O", 0.2301, 0.1889, 0.9103], ["Si", 0.1888, 0.9222, 0.7404], ["N", 0.7942, 0.8011, 0.8534], ["O", 0.1544, 0.8365, 0.9639], ["O", 0.4388, 0.614, 0.8467], ["Y", 0.9472, 0.7239, 0.877], ["N", 0.2424, 0.5975, 0.7915], ["Y", 0.7309, 0.9468, 0.8693], ["O", 0.0045, 0.4953, 0.6196], ["O", 0.803, 0.1087, 0.6864], ["Si", 0.8278, 0.2086, 0.6598], ["Y", 0.5249, 0.5231, 0.7694], ["O", 0.0253, 0.3135, 0.7814], ["O", 0.2069, 0.844, 0.6177], ["Y", 0.6081, 0.8959, 0.6952], ["Y", 0.0704, 0.0858, 0.7675], ["O", 0.2013, 0.3201, 0.6182], ["Y", 0.0307, 0.2469, 0.8302], ["N", 0.3748, 0.1743, 0.9602], ["N", 0.2099, 0.4866, 0.7391], ["O", 0.584, 0.5073, 0.8135], ["Y", 0.8381, 0.5107, 0.6453], ["O", 0.0011, 0.6087, 0.9056], ["O", 0.5116, 0.0285, 0.6155], ["O", 0.3132, 0.695, 0.9019], ["O", 0.6842, 0.8505, 0.6139], ["O", 0.0014, 0.5153, 0.9598], ["Y", 0.2466, 0.9629, 0.814], ["Y", 0.1707, 0.6926, 0.9361], ["Y", 0.8254, 0.74, 0.8131], ["O", 0.9358, 0.1229, 0.865], ["O", 0.0662, 0.4401, 0.8453], ["O", 0.8327, 0.6779, 0.6184], ["Y", 0.6091, 0.6178, 0.8731], ["Si", 0.3365, 0.5265, 0.7143], ["O", 0.7415, 0.2156, 0.7894], ["Y", 0.4432, 0.7717, 0.8175], ["O", 0.2243, 0.3064, 0.8547]]}, "structure_after_r2scan": {"lattice_angstrom": [[9.567, 5.524, 0.0], [-9.567, 5.524, 0.0], [0.0, 0.0, 48.459]], "sites_fractional": [["Ga", 0.003, 0.5025, 0.5814], ["Ga", 0.1768, 0.8342, 0.5798], ["Ga", 0.9978, 0.0006, 0.5769], ["Ga", 0.1697, 0.331, 0.5782], ["Ga", 0.3314, 0.6624, 0.5788], ["Ga", 0.3368, 0.1652, 0.5755], ["Ga", 0.4998, 0.4972, 0.5766], ["Ga", 0.6681, 0.8367, 0.5761], ["Ga", 0.5063, 0.0092, 0.5784], ["Ga", 0.6701, 0.3391, 0.5797], ["Ga", 0.8358, 0.6687, 0.5804], ["Ga", 0.8332, 0.1663, 0.5855], ["N", 0.1671, 0.6651, 0.5657], ["N", 0.337, 0.0004, 0.5644], ["N", 0.1672, 0.1653, 0.565], ["N", 0.3332, 0.498, 0.5648], ["N", 0.4983, 0.8346, 0.5661], ["N", 0.503, 0.334, 0.564], ["N", 0.6674, 0.6666, 0.5658], ["N", 0.8341, 0.0068, 0.5653], ["N", 0.6768, 0.1737, 0.5668], ["N", 0.8388, 0.5045, 0.5663], ["N", 0.0056, 0.8351, 0.5667], ["N", 0.0003, 0.3306, 0.5687], ["Ga", 0.1659, 0.666, 0.5258], ["Ga", 0.3335, 0.9991, 0.5249], ["Ga", 0.1665, 0.1668, 0.5249], ["Ga", 0.333, 0.4999, 0.5249], ["Ga", 0.4988, 0.8334, 0.5256], ["Ga", 0.5014, 0.3336, 0.5246], ["Ga", 0.6675, 0.6664, 0.5254], ["Ga", 0.8336, 0.0028, 0.5254], ["Ga", 0.6695, 0.1683, 0.5264], ["Ga", 0.8345, 0.5007, 0.5262], ["Ga", 0.001, 0.8328, 0.5261], ["Ga", 0.9985, 0.3322, 0.527], ["N", 0.0, 0.5, 0.5122], ["N", 0.1667, 0.8333, 0.5122], ["N", 0.0, 0.0, 0.5122], ["N", 0.1667, 0.3333, 0.5122], ["N", 0.3333, 0.6667, 0.5122], ["N", 0.3333, 0.1667, 0.5122], ["N", 0.5, 0.5, 0.5122], ["N", 0.6667, 0.8333, 0.5122], ["N", 0.5, 0.0, 0.5122], ["N", 0.6667, 0.3333, 0.5122], ["N", 0.8333, 0.6667, 0.5122], ["N", 0.8333, 0.1667, 0.5122], ["Ga", 0.0, 0.5, 0.4718], ["Ga", 0.1667, 0.8333, 0.4718], ["Ga", 0.0, 0.0, 0.4718], ["Ga", 0.1667, 0.3333, 0.4718], ["Ga", 0.3333, 0.6667, 0.4718], ["Ga", 0.3333, 0.1667, 0.4718], ["Ga", 0.5, 0.5, 0.4718], ["Ga", 0.6667, 0.8333, 0.4718], ["Ga", 0.5, 0.0, 0.4718], ["Ga", 0.6667, 0.3333, 0.4718], ["Ga", 0.8333, 0.6667, 0.4718], ["Ga", 0.8333, 0.1667, 0.4718], ["N", 0.1667, 0.6667, 0.4586], ["N", 0.3333, 1.0, 0.4586], ["N", 0.1667, 0.1667, 0.4586], ["N", 0.3333, 0.5, 0.4586], ["N", 0.5, 0.8333, 0.4586], ["N", 0.5, 0.3333, 0.4586], ["N", 0.6667, 0.6667, 0.4586], ["N", 0.8333, 1.0, 0.4586], ["N", 0.6667, 0.1667, 0.4586], ["N", 0.8333, 0.5, 0.4586], ["N", 0.0, 0.8333, 0.4586], ["N", 1.0, 0.3333, 0.4586], ["Ga", 0.1667, 0.6667, 0.4182], ["Ga", 0.3333, 1.0, 0.4182], ["Ga", 0.1667, 0.1667, 0.4182], ["Ga", 0.3333, 0.5, 0.4182], ["Ga", 0.5, 0.8333, 0.4182], ["Ga", 0.5, 0.3333, 0.4182], ["Ga", 0.6667, 0.6667, 0.4182], ["Ga", 0.8333, 1.0, 0.4182], ["Ga", 0.6667, 0.1667, 0.4182], ["Ga", 0.8333, 0.5, 0.4182], ["Ga", 0.0, 0.8333, 0.4182], ["Ga", 1.0, 0.3333, 0.4182], ["N", 0.0, 0.5, 0.405], ["N", 0.1667, 0.8333, 0.405], ["N", 0.0, 0.0, 0.405], ["N", 0.1667, 0.3333, 0.405], ["N", 0.3333, 0.6667, 0.405], ["N", 0.3333, 0.1667, 0.405], ["N", 0.5, 0.5, 0.405], ["N", 0.6667, 0.8333, 0.405], ["N", 0.5, 0.0, 0.405], ["N", 0.6667, 0.3333, 0.405], ["N", 0.8333, 0.6667, 0.405], ["N", 0.8333, 0.1667, 0.405], ["Ga", 0.0, 0.5, 0.3646], ["Ga", 0.1667, 0.8333, 0.3646], ["Ga", 0.0, 0.0, 0.3646], ["Ga", 0.1667, 0.3333, 0.3646], ["Ga", 0.3333, 0.6667, 0.3646], ["Ga", 0.3333, 0.1667, 0.3646], ["Ga", 0.5, 0.5, 0.3646], ["Ga", 0.6667, 0.8333, 0.3646], ["Ga", 0.5, 0.0, 0.3646], ["Ga", 0.6667, 0.3333, 0.3646], ["Ga", 0.8333, 0.6667, 0.3646], ["Ga", 0.8333, 0.1667, 0.3646], ["N", 0.1667, 0.6667, 0.3514], ["N", 0.3333, 1.0, 0.3514], ["N", 0.1667, 0.1667, 0.3514], ["N", 0.3333, 0.5, 0.3514], ["N", 0.5, 0.8333, 0.3514], ["N", 0.5, 0.3333, 0.3514], ["N", 0.6667, 0.6667, 0.3514], ["N", 0.8333, 1.0, 0.3514], ["N", 0.6667, 0.1667, 0.3514], ["N", 0.8333, 0.5, 0.3514], ["N", 0.0, 0.8333, 0.3514], ["N", 1.0, 0.3333, 0.3514], ["H", 0.3333, 1.0, 0.3304], ["H", 0.1667, 0.1667, 0.3304], ["H", 0.3333, 0.5, 0.3304], ["H", 0.5, 0.8333, 0.3304], ["H", 0.6667, 0.6667, 0.3304], ["H", 0.6667, 0.1667, 0.3304], ["H", 0.8333, 0.5, 0.3304], ["H", 0.0, 0.8333, 0.3304], ["H", 1.0, 0.3333, 0.3304], ["Ga", 0.9975, 0.5048, 0.9965], ["Ga", 0.1601, 0.831, 0.0004], ["Ga", 0.9968, 0.9956, 0.9981], ["Ga", 0.1675, 0.3322, 0.0061], ["Ga", 0.3274, 0.6664, 0.9995], ["Ga", 0.3429, 0.1715, 0.9968], ["Ga", 0.4999, 0.5026, 0.9968], ["Ga", 0.6634, 0.8306, 0.9978], ["Ga", 0.4934, 0.9943, 0.0086], ["Ga", 0.6698, 0.3326, 0.9986], ["Ga", 0.8299, 0.6638, 0.9986], ["Ga", 0.8293, 0.1654, 0.0053], ["N", 0.1624, 0.6648, 0.0136], ["N", 0.3294, 0.9998, 0.0141], ["N", 0.168, 0.1645, 0.0121], ["N", 0.3321, 0.5011, 0.0132], ["N", 0.4982, 0.8295, 0.0138], ["N", 0.5053, 0.3388, 0.0122], ["N", 0.6638, 0.6666, 0.0126], ["N", 0.8311, 0.9994, 0.0127], ["N", 0.6627, 0.1627, 0.015], ["N", 0.833, 0.4987, 0.013], ["N", 0.994, 0.8314, 0.0137], ["N", 0.9983, 0.3344, 0.0119], ["Ga", 0.1657, 0.6664, 0.0531], ["Ga", 0.3301, 0.9999, 0.0543], ["Ga", 0.167, 0.1641, 0.0532], ["Ga", 0.3359, 0.502, 0.0537], ["Ga", 0.5003, 0.8306, 0.0542], ["Ga", 0.5011, 0.335, 0.0523], ["Ga", 0.6666, 0.6658, 0.0525], ["Ga", 0.833, 0.9977, 0.0534], ["Ga", 0.6665, 0.1683, 0.0553], ["Ga", 0.8336, 0.5009, 0.0527], ["Ga", 0.9981, 0.8319, 0.0531], ["Ga", 0.0001, 0.3359, 0.0541], ["N", 0.0, 0.5, 0.0668], ["N", 0.1667, 0.8333, 0.0668], ["N", 0.0, 0.0, 0.0668], ["N", 0.1667, 0.3333, 0.0668], ["N", 0.3333, 0.6667, 0.0668], ["N", 0.3333, 0.1667, 0.0668], ["N", 0.5, 0.5, 0.0668], ["N", 0.6667, 0.8333, 0.0668], ["N", 0.5, 0.0, 0.0668], ["N", 0.6667, 0.3333, 0.0668], ["N", 0.8333, 0.6667, 0.0668], ["N", 0.8333, 0.1667, 0.0668], ["Ga", 0.0, 0.5, 0.1072], ["Ga", 0.1667, 0.8333, 0.1072], ["Ga", 0.0, 0.0, 0.1072], ["Ga", 0.1667, 0.3333, 0.1072], ["Ga", 0.3333, 0.6667, 0.1072], ["Ga", 0.3333, 0.1667, 0.1072], ["Ga", 0.5, 0.5, 0.1072], ["Ga", 0.6667, 0.8333, 0.1072], ["Ga", 0.5, 0.0, 0.1072], ["Ga", 0.6667, 0.3333, 0.1072], ["Ga", 0.8333, 0.6667, 0.1072], ["Ga", 0.8333, 0.1667, 0.1072], ["N", 0.1667, 0.6667, 0.1204], ["N", 0.3333, 1.0, 0.1204], ["N", 0.1667, 0.1667, 0.1204], ["N", 0.3333, 0.5, 0.1204], ["N", 0.5, 0.8333, 0.1204], ["N", 0.5, 0.3333, 0.1204], ["N", 0.6667, 0.6667, 0.1204], ["N", 0.8333, 1.0, 0.1204], ["N", 0.6667, 0.1667, 0.1204], ["N", 0.8333, 0.5, 0.1204], ["N", 0.0, 0.8333, 0.1204], ["N", 1.0, 0.3333, 0.1204], ["Ga", 0.1667, 0.6667, 0.1608], ["Ga", 0.3333, 1.0, 0.1608], ["Ga", 0.1667, 0.1667, 0.1608], ["Ga", 0.3333, 0.5, 0.1608], ["Ga", 0.5, 0.8333, 0.1608], ["Ga", 0.5, 0.3333, 0.1608], ["Ga", 0.6667, 0.6667, 0.1608], ["Ga", 0.8333, 1.0, 0.1608], ["Ga", 0.6667, 0.1667, 0.1608], ["Ga", 0.8333, 0.5, 0.1608], ["Ga", 0.0, 0.8333, 0.1608], ["Ga", 1.0, 0.3333, 0.1608], ["N", 0.0, 0.5, 0.174], ["N", 0.1667, 0.8333, 0.174], ["N", 0.0, 0.0, 0.174], ["N", 0.1667, 0.3333, 0.174], ["N", 0.3333, 0.6667, 0.174], ["N", 0.3333, 0.1667, 0.174], ["N", 0.5, 0.5, 0.174], ["N", 0.6667, 0.8333, 0.174], ["N", 0.5, 0.0, 0.174], ["N", 0.6667, 0.3333, 0.174], ["N", 0.8333, 0.6667, 0.174], ["N", 0.8333, 0.1667, 0.174], ["Ga", 0.0, 0.5, 0.2144], ["Ga", 0.1667, 0.8333, 0.2144], ["Ga", 0.0, 0.0, 0.2144], ["Ga", 0.1667, 0.3333, 0.2144], ["Ga", 0.3333, 0.6667, 0.2144], ["Ga", 0.3333, 0.1667, 0.2144], ["Ga", 0.5, 0.5, 0.2144], ["Ga", 0.6667, 0.8333, 0.2144], ["Ga", 0.5, 0.0, 0.2144], ["Ga", 0.6667, 0.3333, 0.2144], ["Ga", 0.8333, 0.6667, 0.2144], ["Ga", 0.8333, 0.1667, 0.2144], ["N", 0.1667, 0.6667, 0.2276], ["N", 0.3333, 1.0, 0.2276], ["N", 0.1667, 0.1667, 0.2276], ["N", 0.3333, 0.5, 0.2276], ["N", 0.5, 0.8333, 0.2276], ["N", 0.5, 0.3333, 0.2276], ["N", 0.6667, 0.6667, 0.2276], ["N", 0.8333, 1.0, 0.2276], ["N", 0.6667, 0.1667, 0.2276], ["N", 0.8333, 0.5, 0.2276], ["N", 0.0, 0.8333, 0.2276], ["N", 1.0, 0.3333, 0.2276], ["H", 0.3333, 1.0, 0.2486], ["H", 0.1667, 0.1667, 0.2486], ["H", 0.3333, 0.5, 0.2486], ["H", 0.5, 0.8333, 0.2486], ["H", 0.6667, 0.6667, 0.2486], ["H", 0.6667, 0.1667, 0.2486], ["H", 0.8333, 0.5, 0.2486], ["H", 0.0, 0.8333, 0.2486], ["H", 1.0, 0.3333, 0.2486], ["Y", 0.0534, 0.8741, 0.6389], ["N", 0.4652, 0.9891, 0.6741], ["O", 0.8578, 0.5783, 0.8367], ["O", 0.2488, 0.4513, 0.6868], ["Y", 0.5252, 0.1923, 0.6452], ["O", 0.4269, 0.7018, 0.7143], ["O", 0.4517, 0.4746, 0.7224], ["O", 0.7574, 0.6225, 0.9041], ["O", 0.4021, 0.9167, 0.7891], ["O", 0.5403, 0.929, 0.8542], ["Y", 0.2595, 0.5155, 0.8717], ["Si", 0.3465, 0.3216, 0.6266], ["N", 0.5625, 0.7561, 0.7742], ["N", 0.4645, 0.1955, 0.814], ["Y", 0.113, 0.087, 0.874], ["O", 0.1404, 0.1206, 0.8124], ["Si", 0.4411, 0.0485, 0.7036], ["N", 0.8308, 0.1292, 0.6281], ["Y", 0.4058, 0.8454, 0.6384], ["O", 0.6518, 0.8065, 0.9041], ["O", 0.9705, 0.9936, 0.6149], ["O", 0.8552, 0.9498, 0.7786], ["O", 0.4233, 0.515, 0.9013], ["Si", 0.8826, 0.3294, 0.7715], ["O", 0.7373, 0.2845, 0.6617], ["Y", 0.5259, 0.136, 0.9388], ["O", 0.1743, 0.7743, 0.7448], ["O", 0.6656, 0.3599, 0.6164], ["O", 0.1791, 0.9381, 0.8599], ["O", 0.7071, 0.292, 0.9643], ["Y", 0.6267, 0.6598, 0.6427], ["O", 0.3694, 0.3023, 0.6584], ["Y", 0.9077, 0.8216, 0.6973], ["O", 0.0947, 0.0084, 0.675], ["Y", 0.6882, 0.3855, 0.8102], ["Y", 0.2497, 0.1842, 0.6951], ["O", 0.9872, 0.9865, 0.9611], ["O", 0.8353, 0.6141, 0.7184], ["O", 0.2564, 0.7667, 0.8384], ["Y", 0.3618, 0.7544, 0.7544], ["O", 0.8135, 0.8802, 0.6587], ["O", 0.1066, 0.1846, 0.7264], ["O", 0.2911, 0.378, 0.7822], ["Y", 0.8112, 0.4895, 0.9322], ["O", 0.9968, 0.909, 0.9051], ["O", 0.3214, 0.6418, 0.6163], ["Y", 0.3597, 0.3171, 0.8207], ["O", 0.4702, 0.5096, 0.9601], ["O", 0.6089, 0.3772, 0.7621], ["O", 0.6713, 0.532, 0.6697], ["Y", 0.1697, 0.4743, 0.6428], ["O", 0.5006, 0.0033, 0.7304], ["Si", 0.8274, 0.9717, 0.6307], ["O", 0.6556, 0.8333, 0.9607], ["O", 0.8755, 0.3247, 0.7388], ["Y", 0.1736, 0.0096, 0.9369], ["O", 0.3272, 0.6842, 0.9627], ["Y", 0.9432, 0.6589, 0.7556], ["Y", 0.6315, 0.4408, 0.7107], ["Y", 0.0236, 0.312, 0.7114], ["O", 0.76, 0.6921, 0.767], ["O", 0.0317, 0.8958, 0.7383], ["O", 0.0371, 0.7849, 0.7982], ["O", 0.8096, 0.6444, 0.9613], ["Y", 0.4721, 0.6834, 0.9323], ["O", 0.7451, 0.8553, 0.7267], ["Y", 0.3492, 0.8829, 0.8761], ["O", 0.3415, 0.958, 0.9185], ["O", 0.9874, 0.3449, 0.6673], ["O", 0.474, 0.4731, 0.6153], ["O", 0.3452, 0.1855, 0.6134], ["Y", 0.5159, 0.1297, 0.7721], ["O", 0.5917, 0.3158, 0.9154], ["Y", 0.816, 0.8118, 0.9341], ["O", 0.2734, 0.9954, 0.7118], ["Y", 0.0724, 0.6033, 0.8185], ["O", 0.9765, 0.7126, 0.6679], ["O", 0.9106, 0.4807, 0.7837], ["O", 0.4872, 0.2152, 0.7004], ["Y", 0.4203, 0.3518, 0.927], ["O", 0.5215, 0.7594, 0.6612], ["Si", 0.7259, 0.8257, 0.7604], ["O", 0.2631, 0.0442, 0.7646], ["Si", 0.2014, 0.457, 0.7734], ["O", 0.2307, 0.1893, 0.9098], ["Si", 0.1916, 0.9258, 0.7405], ["N", 0.7915, 0.8023, 0.8529], ["O", 0.1524, 0.8368, 0.9637], ["O", 0.4369, 0.6149, 0.8467], ["Y", 0.9456, 0.7275, 0.8763], ["N", 0.2443, 0.6008, 0.7916], ["Y", 0.7331, 0.9494, 0.8694], ["O", 0.0077, 0.497, 0.6194], ["O", 0.8056, 0.1094, 0.6861], ["Si", 0.8325, 0.2098, 0.6596], ["Y", 0.5272, 0.5258, 0.7695], ["O", 0.0276, 0.3191, 0.7811], ["O", 0.2082, 0.845, 0.6173], ["Y", 0.6091, 0.9, 0.6957], ["Y", 0.0739, 0.0887, 0.7676], ["O", 0.2034, 0.3252, 0.6177], ["Y", 0.034, 0.2506, 0.8295], ["N", 0.3732, 0.1737, 0.9597], ["N", 0.2147, 0.4905, 0.7392], ["O", 0.5865, 0.5102, 0.8137], ["Y", 0.8414, 0.5137, 0.6453], ["O", 0.0001, 0.615, 0.906], ["O", 0.5135, 0.034, 0.6156], ["O", 0.311, 0.6937, 0.9019], ["O", 0.6878, 0.8511, 0.6138], ["O", 0.0009, 0.5136, 0.9594], ["Y", 0.2485, 0.963, 0.814], ["Y", 0.1702, 0.6936, 0.9358], ["Y", 0.8254, 0.741, 0.8127], ["O", 0.936, 0.1256, 0.8641], ["O", 0.0684, 0.4432, 0.8452], ["O", 0.8356, 0.6795, 0.6182], ["Y", 0.608, 0.6194, 0.872], ["Si", 0.3409, 0.5315, 0.7145], ["O", 0.7441, 0.2201, 0.7885], ["Y", 0.4451, 0.7738, 0.817], ["O", 0.2243, 0.308, 0.8547]]}, "definitions": "The barrier for holes is the channel's valence edge less the insulator's, and that for electrons is the insulator's conduction edge less the channel's. By our own rule, the glass's valence edge passes over one filled level for every 20 anions, which in oxides usually puts it 0.2 to 0.7 eV under the highest, and with nitrogen can put it further. Its conduction edge passes over up to as many empty levels that are spread over fewer than ten atoms.", "run_times": ["r²SCAN and HSE06 on the channel's crystal (4 atoms): 11 s on 16 vCPUs (Intel Xeon).", "melt, quench and vibrations of the glass with PET-MAD, 6 runs (101 atoms): 1,606 to 2,241 s each on 4 vCPUs (AMD EPYC).", "r²SCAN relaxation of the glass in the DFT code, 6 runs (101 atoms): 169 to 1,424 s each on 16 vCPUs (Intel Xeon).", "levels of the glass in the DFT code, once with HSE06 and twice with dielectric-dependent PBE0, 6 runs (101 atoms): 273 to 439 s each on 16 vCPUs (Intel Xeon).", "melt and quench of the insulator on the channel with PET-MAD, 10 runs (290 atoms): 866 to 1,976 s each on 16 vCPUs (AMD EPYC, Intel Xeon).", "r²SCAN relaxation of the stack in the DFT code, 10 runs (380 atoms): 335 to 1,634 s each on 16 vCPUs (Intel Xeon)."]}